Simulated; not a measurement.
{"formula": "Zn2SnSiP4", "space_group": "I-4", "property": "point defect", "of": {"defect": "C on P's site"}, "method": {"name": "HSE06 supercell at one k-point, with the atoms held where r²SCAN left them after a search in PBEsol, and corrected for its size", "program": "VASP 6.6.1, with our DFT code for the band gap and the permittivities, and pydefect 0.10.1 for the correction", "known_error": "Only two deep acceptors' levels were checked, which were 0.06 and 0.13 eV deeper than measured."}, "notes": ["Charges from +1 to −1 were calculated, in a supercell of 48 atoms whose images lie 10.3 Å apart. There, at one mean-value k-point, away from Γ, VASP relaxed nine defect structures with PBEsol, and then, with r²SCAN, the best at each charge that the defect held. A relaxation stops, often at its first step in the second functional, once it is predicted to gain under 4 meV more in the first or 8 meV in the second, and that gain is counted. One that runs out of steps may have up to 50 meV left. The size correction (after Kumagai and Oba) uses a static permittivity of 12.1.", "Only the nearest neighbours are listed, so longer bonds may be left out.", "A shallow level's depth isn't the hybrid's own, since the model takes its mass and permittivity from the study in r²SCAN.", "The remaining notes are on the crystal's structure and ground state.", "The gap in r²SCAN is typically 20 to 30% too narrow, by our tests."], "caution": "Some of these results are doubtful; see the notes after them.", "structure": {"cell": {"a": 5.512, "c": 10.9}, "sites": [["Zn", "2a", 0, 0, 0], ["Zn", "2c", 0, 0.5, 0.25], ["Sn", "2b", 0, 0, 0.5], ["Si", "2d", 0, 0.5, 0.75], ["P", "8g", 0.2284, 0.2482, 0.8667]], "relaxed_in": "r²SCAN", "starting_structure": "a calculated one from the Open Quantum Materials Database"}, "values": {"host_band_gap_eV": 1.95, "stable_charges": [0, -1], "transition_levels": [{"charges": "0/-1", "above_valence_band_eV": 0.04, "below_conduction_band_eV": 1.91, "kind": "shallow acceptor"}]}, "ground_state": {"method": "r²SCAN", "program": "our DFT code", "energy_above_hull_meV_per_atom": 9, "magnetic_order": "none"}, "notes_on_the_results": {"notes": ["VASP then ran HSE06 on two of the defect's structures and on the perfect cell, with the atoms held. Those are the states that were stable in r²SCAN or might become so, and the hybrid hasn't tested any other charge. The valence-band top is the perfect cell's highest level, moved by r²SCAN's step from its k-point to the true top, and the gap of 1.9 eV is HSE06's by our DFT code. These values leave out spin–orbit coupling, which narrows the ground state's gap by 0.02 eV.", "As the Fermi level rises through the gap, the defect's charge goes from 0 to −1. (0/−1) is shallow: no deeper state of its hole was found, and a hydrogen-like model with a calculated band mass of 0.44 free-electron masses binds it by roughly 0.041 eV. No positive state was found to be stable in the gap.", "Counting from the valence-band top, the study from r²SCAN's energies, in the same gap, has (0/−1) shallow, about 0.041 eV from the valence-band top by a hydrogen-like model.", "At a charge of −1, it has 1 Si at 1.86 Å, 2 Zn at 2.06 to 2.09 Å and 1 Sn at 2.18 Å, where P had 1 Si at 2.26 Å, 2 Zn at 2.36 to 2.39 Å and 1 Sn at 2.51 Å.", "In HSE06 some of the charge is in a band at a charge of 0, so that state is left out.", "These further numbers aren't settled. A state at a charge of 0 isn't counted, since some of the charge is in a band. If it is counted, then by HSE06's own states, at 0 and −1, (0/−1) lies 0.17 eV above the valence-band top. The energy of so spread a hole depends on the cell. At its one k-point, the perfect crystal's highest filled level lies 0.16 eV below the valence-band top, and the hole gains up to 0.13 eV by exchange with itself."]}, "run_times": {"this_property": ["Our DFT code, r²SCAN single point (8 atoms, 4×4×4 k-mesh): 6 s on 4 vCPUs (Intel Xeon 6975P-C).", "Our DFT code, HSE06 single point with band energies (8 atoms, 5×5×5 k-mesh, bands at 6 k-points): 51 s on 16 vCPUs (AMD EPYC).", "Our DFT code, r²SCAN single point with band energies (8 atoms, 128 k-points, bands at 4 k-points): 5 s on 4 vCPUs (Intel Xeon 6975P-C).", "Our DFT code, r²SCAN DFPT Γ-point phonons, permittivity and Born charges with their ground state (8 atoms, 5×5×5 k-mesh, further k-points of its own for the field's response): 18 s on 16 vCPUs (AMD EPYC).", "pydefect, finite-size charge corrections, 9 runs: 2 to 3 s each on 4 vCPUs (AMD EPYC), summing to 21 s.", "Its runs, timed or not, include those on the perfect crystal, and the semilocal search for the defect's structures."]}}